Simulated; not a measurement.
{"formula": "LiSmEu2O4", "space_group": "Pnma", "property": "lattice thermal conductivity", "of": {"temperature_K": 300}, "method": {"name": "the phonons' Boltzmann equation with three-phonon, four-phonon and isotope scattering but none by electrons or spins, and wave-like tunnelling between branches, on forces from r²SCAN", "program": "Our DFT code, phono3py 4.13 and FourPhonon 1.3, with our own scripts for the force constants", "known_error": "Our test against measurement left out runs that failed such a check."}, "notes": ["The crystal is taken as perfectly ordered, and any mixing of its elements on one kind of site, as in a solid solution, would usually lower the conductivity, and greatly if their masses differ widely.", "The 4f levels of Sm, which scatter phonons and hold heat in a real crystal, are left out.", "An element's sites are numbered in the order in which the structure lists them.", "The supercells' electrons are smeared by 0.2 eV, which weakens any anomaly that comes from the Fermi surface.", "Wavevectors q are in the reciprocal axes of the conventional cell.", "Our tests of these vibrations against measurement had no crystal with a partly filled 4f shell in the core.", "The remaining notes are on the crystal's structure and ground state.", "Sm is calculated as trivalent, with its 4f electrons held in the core, so their moment and levels are left out. Its PAW file is pslibrary's, regenerated with an added f projector that was set by agreement with VASP.", "r²SCAN can make the volume of a compound of divalent Eu 5% too small.", "r²SCAN can choose the wrong magnetic order in a metal."], "caution": "Some of these results are doubtful; see the notes after them.", "values": {"conductivity_W_per_m_K": null}, "structure": {"cell": {"a": 11.442, "b": 3.456, "c": 11.514}, "sites": [["Li", "4c", 0.152, 0.25, 0.09], ["Sm", "4c", 0.3604, 0.25, 0.7958], ["Eu", "4c", 0.1354, 0.25, 0.575], ["Eu", "4c", 0.4015, 0.25, 0.3841], ["O", "4c", 0.0232, 0.25, 0.374], ["O", "4c", 0.2424, 0.25, 0.9566], ["O", "4c", 0.2601, 0.25, 0.2177], ["O", "4c", 0.4391, 0.25, 0.6062]], "relaxed_in": "r²SCAN", "starting_structure": "a calculated one from the Materials Project"}, "ground_state": {"method": "r²SCAN", "program": "our DFT code", "energy_above_hull_meV_per_atom": 18, "magnetic_order_without_the_4f_moments_of_Sm": "ferromagnetic", "kind_of_order_is_decided_in_this_method": false}, "notes_on_the_results": {"notes": ["The conductivity isn't settled, since the mesh of phonons is too coarse for it.", "The solution itself came to 2.95 W/(m K), as a mean over directions. That and the figures below may be far off, and count as no values. The force constants were fitted to the forces in 46 randomly displaced supercells, without the long-range forces of Born charges, which need a gap.", "By direction, the solution came to 2.22 W/(m K) along a, 4.55 along b and 2.06 along c.", "The forces are those of the ferromagnetic state that was calculated, at 0 K. Heat that the spins carry is left out, and so is their scattering of phonons. That scattering would lower the lattice's part, above all where the spins are disordered. In r²SCAN the crystal has no gap, or one of under 0.1 eV. Heat that electrons carry, which is most of a good metal's, is left out, and so is their scattering of phonons. In our test, InAs, InSb and black phosphorus, whose calculated gaps are under 0.1 eV, came within 13% of their measured conductivities. Cu, TiC and θ-TaN came within 15% of the lattice's part in published calculations that have that scattering, but W was 4 times as high. Al was about 2 to 3.5 times as high as published even without it. TiN, HfN, TaC and NbC, which were checked for their high values, were 4 to 9 times as high as published lattice parts.", "The heat capacity is 2.47 MJ/(m³ K). In displacements as large as classical thermal motion's, the cubic forces are 19% of the harmonic ones. The strongest bonds set that figure, which says little of a loosely held atom. Over all the modes, most of which carry little heat, the phonons' widths are on average 3.1% of their frequencies. Four-phonon collisions make 7% of the scattering of those that carry the heat.", "Half of the heat is carried by phonons below 50 cm⁻¹, and nine tenths below 137, in a spectrum that reaches 642 and whose widest gap runs from 536 to 623. Half is carried by free paths of over 26 nm, in modes that hold 0.71% of the heat capacity. Half is carried by phonons that are faster than 2.4 km/s, and half by those that live longer than 11 ps. These medians follow whichever modes still carry the heat, so more scattering can raise them. Those figures are of the mean over directions. In the worst one, half of the heat is carried by modes that hold 0.23% of the heat capacity, and the carriers' velocities have a median component that way of 1.8 km/s, and their lifetimes a median of 15 ps. In the best, those are 1.6%, 1.7 km/s and 5.9 ps.", "By frequency, 36% of the heat is carried below 40 cm⁻¹, and from there, in steps of 20 cm⁻¹, the shares are 24, 12, 8, 8, 3, 1, 3 and 1%, with 5% above 200. By branch, counted from the lowest at each wavevector, the first 6 carry 18, 30, 7, 3, 6 and 1%, and the other 90 together 35%.", "These are the 8 modes with the largest shares of the heat on this mesh of 117 wavevectors, each with its number of equivalent wavevectors, its frequency, speed and lifetime, and their joint share: branch 2 at q = (1/3, 1/13, 1/3), ×8, 44 cm⁻¹, 2.6 km/s, 24 ps, 5.6%; branch 2 at q = (1/3, 1/13, 0), ×4, 36 cm⁻¹, 2.8 km/s, 36 ps, 5.5%; branch 3 at q = (0, 1/13, 0), ×2, 38 cm⁻¹, 4.8 km/s, 23 ps, 4.4%; branch 2 at q = (0, 1/13, 0), ×2, 21 cm⁻¹, 2.8 km/s, 54 ps, 3.4%; branch 1 at q = (1/3, 0, 0), ×2, 25 cm⁻¹, 2.5 km/s, 39 ps, 3.1%; branch 2 at q = (0, 1/13, 1/3), ×4, 35 cm⁻¹, 2.6 km/s, 22 ps, 3.0%; branch 2 at q = (1/3, 0, 1/3), ×4, 38 cm⁻¹, 2.5 km/s, 24 ps, 2.9%; branch 1 at q = (1/3, 1/13, 0), ×4, 32 cm⁻¹, 2.4 km/s, 24 ps, 2.8%. The modes nearest Γ also stand for the longer waves that the mesh misses, so their shares, and those of the lowest frequencies, depend on the mesh.", "It would be 7% higher without four-phonon scattering, 1% higher with one isotope of each element, and 1% lower by relaxation times, which treat every collision as resisting the flow. Tunnelling between modes gives 11% of it, or 0.32 W/(m K), which is left out of the shares of the heat above. Our own correction for the longest sound waves, which phono3py's mesh samples poorly, gives 16% of the conductivity. In grains of 100 nm, whose walls scatter every phonon, it is 2.22 W/(m K), or 75% as much. That includes 0.32 W/(m K) of tunnelling, which was calculated again with the walls' scattering added to the modes' widths. Of the heat in those grains, tunnelling aside, half is carried below 60 cm⁻¹ and nine tenths below 165, and the lowest three branches carry 44%. With tunnelling, the conductivity within such a grain is 1.56 W/(m K) along a, 3.62 along b and 1.48 along c. Tunnelling isn't calculated again for the mean values without four-phonon scattering and with one isotope of each element, but is held at 0.32 W/(m K).", "By the fitted force constants, the lowest optical mode at Γ is 58 cm⁻¹, moving the atoms mostly along c, with 65% of its kinetic energy on Eu (40% on Eu2 and 25% on Eu1) and 25% on Sm; and the lowest mode of the waves that double the cell, at q = (0, 0, 1/2), is 36 cm⁻¹, moving the atoms mostly along a, with 59% of its kinetic energy on Eu (31% on Eu1 and 28% on Eu2), 27% on Sm and 12% on O. Under 40 cm⁻¹ the fit can be off by tens of cm⁻¹, and can hide a weak instability. A mode can be low because its atoms are heavy, so these shares needn't show which atom is held most loosely.", "A separate calculation of its harmonic spectrum, by frozen waves, found no imaginary mode at its own wavevectors.", "The remaining notes are on the crystal's structure and ground state.", "The magnetic order is undecided, since the lowest states are too close to rank with confidence.", "r²SCAN puts europium's filled 4f states too high, which often closes a gap, and then makes its magnetic order unreliable. In that functional the crystal's electrons nearly fill whole bands, so the real one may well be a semiconductor."]}, "run_times": {"this_property": ["Drawing of randomly displaced supercells: 2 s on 4 vCPUs (Intel Xeon).", "Our DFT code, r²SCAN single point, 48 runs (spin-polarised): from 2.0 min (128 atoms, 2×2×2 k-mesh) to 17 min (96 atoms, 36 k-points) on 16 vCPUs, summing to 5.1 h.", "Our DFT code, r²SCAN single point, 2 runs (160 atoms, 3×3×3 k-mesh, spin-polarised): 9.4 to 12 min each on 32 vCPUs (Intel Xeon).", "phono3py and FourPhonon, phonon Boltzmann transport with three-phonon scattering and randomly sampled four-phonon processes, after a fit of force constants to given forces (32 atoms, 117 three-phonon q-points): 6.5 min on 16 vCPUs (Intel Xeon).", "Together these used 95 vCPU-hours."]}}